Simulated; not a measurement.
{"formula": "La3Mn2Ge7", "space_group": "Cmmm", "property": "electric field gradients and quadrupole couplings", "method": {"name": "r²SCAN", "program": "dft", "known_error": "In our tests on 74 crystals, none a known magnet or with a U, 83 quadrupole couplings lay typically 10% from the measured ones, but small ones can be far off, and in four salts with nearly degenerate d orbitals Fe's Mössbauer splittings were mostly 1.6 to 3 times too large."}, "notes": ["The gradients are for atoms at rest. Vzz is the tensor's principal value of largest size. A coupling is the size of eQVzz/h, for the isotope's tabulated quadrupole moment Q (Stone, IAEA, INDC(NDS)-0833, 2021). A site's number counts its element's sites in the structure's order.", "The gradients are those of the magnetic state, whose order, uneven filling of the orbitals or slight distortion can give a site a gradient or an asymmetry that the structure's symmetry forbids. Where it makes a site's atoms differ, the largest is given. An NQR line leaves out the hyperfine field of that order, which would split it.", "The remaining notes are on the crystal's structure and ground state.", "A non-collinear magnetic order, of which none was calculated, may be lower.", "r²SCAN can give a metal moments that are too large, or that the real one lacks, and can choose the wrong order."], "values": {"sites": {"La1": {"Vzz_1e21_V_per_m2": -3.0, "asymmetry": 0.64, "isotope": "139La", "quadrupole_coupling_size_MHz": 15.0, "highest_NQR_line_MHz": 3.07}, "La2": {"Vzz_1e21_V_per_m2": -1.11, "asymmetry": 0.04, "isotope": "139La", "quadrupole_coupling_size_MHz": 5.54, "highest_NQR_line_MHz": 1.19}, "Mn": {"Vzz_1e21_V_per_m2": -1.98, "asymmetry": 0.5, "Vzz_axis": "along c", "isotope": "55Mn", "quadrupole_coupling_size_MHz": 15.8, "highest_NQR_line_MHz": 4.53}, "Ge1": {"Vzz_1e21_V_per_m2": 15.8, "asymmetry": 0.07, "isotope": "73Ge", "quadrupole_coupling_size_MHz": 74.8, "highest_NQR_line_MHz": 12.5}, "Ge2": {"Vzz_1e21_V_per_m2": 11.6, "asymmetry": 0.25, "isotope": "73Ge", "quadrupole_coupling_size_MHz": 55.1, "highest_NQR_line_MHz": 9.14}, "Ge3": {"Vzz_1e21_V_per_m2": 19.1, "asymmetry": 0.2, "isotope": "73Ge", "quadrupole_coupling_size_MHz": 90.3, "highest_NQR_line_MHz": 15.0}, "Ge4": {"Vzz_1e21_V_per_m2": 15.9, "asymmetry": 0.11, "isotope": "73Ge", "quadrupole_coupling_size_MHz": 75.1, "highest_NQR_line_MHz": 12.5}}}, "structure": {"cell": {"a": 4.381, "b": 26.177, "c": 4.481}, "sites": [["La", "2a", 0, 0, 0], ["La", "4j", 0, 0.3165, 0.5], ["Mn", "4i", 0, 0.1276, 0], ["Ge", "2c", 0.5, 0, 0.5], ["Ge", "4i", 0, 0.2231, 0], ["Ge", "4i", 0, 0.4138, 0], ["Ge", "4j", 0, 0.0879, 0.5]], "relaxed_in": "r²SCAN", "starting_structure": "a calculated one from the Alexandria database"}, "ground_state": {"method": "r²SCAN", "program": "dft", "energy_above_hull_meV_per_atom": 91, "magnetic_order": "antiferromagnetic"}, "notes_on_the_results": {"notes": ["By Löwdin's projections, Mn's d orbitals hold 5.69 electrons, and dxy + dx²−y² − (dxz + dyz)/2 − dz² is −0.11, with z along the axis of Vzz. These counts move charge from anions to cations, so they compare only between sites with like neighbours, and to about 0.03 electron. A positive imbalance makes Vzz more positive, but uneven p orbitals, which aren't counted, often outweigh it.", "At La1, La2, Ge1, Ge2, Ge3 and Ge4, a coarser mesh of k-points may change the gradient by up to a quarter, or by 0.04 × 10²¹ V/m² where it is small."]}, "run_times": {"this_property": ["r²SCAN single point with electric field gradients, 2 runs (24 atoms, spin-polarised): 44 s (240 k-points) and 70 s (400 k-points) on 16 vCPUs (AMD EPYC).", "r²SCAN single point (24 atoms, 240 k-points, spin-polarised): 79 s on 16 vCPUs (AMD EPYC).", "Together these used 51 vCPU-minutes."]}}